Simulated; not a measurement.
{"formula": "ScRu5Ga4", "space_group": "P4/mmm", "property": "Mössbauer parameters", "of": {"nucleus": "99Ru"}, "method": {"name": "r²SCAN", "program": "dft", "known_error": "In our tests its isomer shifts missed 11 measured ones by 0.06 mm/s on average, of a range of 1.9."}, "notes": ["The parameters are for atoms at rest. Velocities are for the γ ray of 89.4 keV. The coupling is eQVzz, for the excited level's tabulated quadrupole moment Q of +231 mb (Stone, IAEA, INDC(NDS)-0833, 2021). A site's number counts its element's sites in the structure's order.", "The hyperfine field rests on the calculated magnetic order, leaves out its orbital and dipolar parts, which can be as large, and isn't given as a value. In our tests on two oxides, with parallel spins, it was 0.9 and 2.9 times the measured one.", "The isomer shift is against Ru metal, from the density at the nucleus by a straight line that is fitted to the measured shifts of 11 sites. Four of those are complex ions, which we calculated in salts of our own choice. We haven't compared this nucleus's calculated couplings with measured ones.", "The gradients are those of the magnetic state, whose order, uneven filling of the orbitals or slight distortion can give a site a gradient or an asymmetry that the structure's symmetry forbids."], "caution": "The crystal's structure or ground state is in some doubt; see the notes after the results.", "structure": {"cell": {"a": 3.059, "c": 15.034}, "sites": [["Sc", "1a", 0, 0, 0], ["Ru", "1d", 0.5, 0.5, 0.5], ["Ru", "2h", 0.5, 0.5, 0.1117], ["Ru", "2h", 0.5, 0.5, 0.3046], ["Ga", "2g", 0, 0, 0.2051], ["Ga", "2g", 0, 0, 0.4018]], "relaxed_in": "r²SCAN", "starting_structure": "a calculated one from the Alexandria database"}, "values": {"sites": {"Ru1": {"isomer_shift_mm_per_s": -0.6, "quadrupole_coupling_mm_per_s": -0.13, "Vzz_1e21_V_per_m2": -1.66, "asymmetry": 0, "Vzz_axis": "along c", "contact_hyperfine_field_T": null}, "Ru2": {"isomer_shift_mm_per_s": -0.38, "quadrupole_coupling_mm_per_s": 0.05, "Vzz_1e21_V_per_m2": 0.61, "asymmetry": 0, "Vzz_axis": "along c", "contact_hyperfine_field_T": null}, "Ru3": {"isomer_shift_mm_per_s": -0.59, "quadrupole_coupling_mm_per_s": -0.11, "Vzz_1e21_V_per_m2": -1.36, "asymmetry": 0, "Vzz_axis": "along c (towards a neighbouring Ru)", "contact_hyperfine_field_T": null}}, "mean_isomer_shift_mm_per_s": -0.51}, "ground_state": {"method": "r²SCAN", "program": "dft", "energy_above_hull_meV_per_atom": 70, "magnetic_order": "ferromagnetic", "kind_of_order_is_decided_in_this_method": false}, "notes_on_the_results": {"notes": ["At Ru1 the calculation gives a contact hyperfine field of −4.7 T, counted as positive along the crystal's net spin moment.", "At Ru2 the calculation gives a contact hyperfine field of −1.3 T, counted as positive along the crystal's net spin moment.", "At Ru3, a coarser mesh of k-points changes the quadrupole coupling by 0.01 mm/s.", "At Ru3 the calculation gives a contact hyperfine field of −3.8 T, counted as positive along the crystal's net spin moment.", "By Löwdin's projections, Ru1's d orbitals hold 7.51 electrons, and dxy + dx²−y² − (dxz + dyz)/2 − dz² is +0.01, with z along the axis of Vzz; Ru2's d orbitals hold 7.55 electrons, and dxy + dx²−y² − (dxz + dyz)/2 − dz² is −0.06, with z along the axis of Vzz; Ru3's d orbitals hold 7.49 electrons, and dxy + dx²−y² − (dxz + dyz)/2 − dz² is +0.03, with z along the axis of Vzz. These counts move charge from anions to cations, so they compare only between sites with like neighbours, and to about 0.03 electron. A positive imbalance makes Vzz more positive, but uneven p orbitals, which aren't counted, often outweigh it.", "The remaining notes are on the crystal's structure and ground state.", "The magnetic order is undecided, since the lowest states are too close to rank with confidence. DFT often gives a metal weak moments that the real one lacks, so this one's may not be real."]}, "run_times": {"this_property": ["r²SCAN single point with electric field gradients, 2 runs (10 atoms, spin-polarised): 61 s (1,350 k-points) and 1.7 min (2,888 k-points) on 16 vCPUs (AMD EPYC).", "r²SCAN single point (10 atoms, 676 k-points, spin-polarised): 51 s on 16 vCPUs (AMD EPYC).", "Together these used 57 vCPU-minutes."]}}